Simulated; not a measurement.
{"title": "Hydrogen abstraction by a radical, on α-cristobalite SiO₂(101) with 4.9 single silanols per nm²: first Ga(NMe₂)₃ monomer binds at O–H and loses NMe₂ as HNMe₂; and in this step the radical H takes a hydrogen from the grafted group's NMe₂", "sort": "hydrogen abstraction by a radical", "process": "Steps of this sort occur in a plasma's half-cycle of atomic layer deposition. These molecules and this surface are one of many combinations that were calculated for comparison, and need not be a working process.", "equation": "O–Ga(NMe₂)₂* + H → O–Ga(NMe₂)(NMeCH₂)* + H₂", "notation": "A star marks what is bound to the surface. The atoms before a grafted atom count the surface's hydrogens that its ligands have taken, and it may be bonded to more. NMe₂ is dimethylamido.", "surface": "α-cristobalite SiO₂(101) with 4.9 single silanols per nm², carrying the product of O–H* + Ga(NMe₂)₃ → O–Ga(NMe₂)₂* + HNMe₂. Its Ga atom is bonded to one O and one OH of the face's own", "molecules": ["Ga(NMe₂)₃, tris(dimethylamido)gallium", "H, hydrogen atom"], "series": [{"series": "on α-cristobalite SiO₂(101) with 4.9 single silanols per nm²: first M(NMe₂)₃ binds at O–H and loses NMe₂ as HNMe₂; and in this step the radical H takes a hydrogen from the grafted group's NMe₂", "what_changes": "the central atom M", "here": "Ga"}, {"series": "on α-cristobalite SiO₂(101) with 4.9 single silanols per nm²: first GaL₃ binds at O–H and loses L as HL; and in this step the radical H takes a hydrogen from the grafted group's L", "what_changes": "the ligand L", "here": "NMe₂"}, {"series": "on α-cristobalite SiO₂(101) with 4.9 single silanols per nm²: first Ga(NMe₂)₃ monomer binds at O–H and loses NMe₂ as HNMe₂; and in this step the radical R takes a hydrogen from the grafted group's NMe₂", "what_changes": "the radical R", "here": "H"}], "method": {"slab": "The slab was cut from the bulk crystal, with two sheets of tetrahedra. Its lowest layers are held at the bulk's places, and their cut bonds are capped with H. Its top was annealed with the learned potential PET-MAD-S 1.6, and r²SCAN+rVV10 then chose among several forms. The cell has r²SCAN+rVV10's own lattice constants. For this record DFT relaxed all but the 40 held atoms of the slab's 130 (GaSi₃₂C₄H₂₇N₂O₆₄), in a periodic cell of 12.86 by 12.86 Å at 99° (1.63 nm²) that is 25 Å high.", "dft": "Plane-wave PAW DFT in our DFT code, with a cutoff of 540 eV (around which the plane waves fade out), the Γ point alone, Gaussian smearing of 0.01 eV and a dipole correction. Each gas is one molecule in a box, at the same cutoff. Structures were converged on r²SCAN+rVV10's own forces, to 0.03 eV/Å unless a doubt says otherwise, by our optimiser, in which a learned potential only chooses the next point. Each energy is then a single point with a search for lower electronic states, magnetic ones included. The values in HSE06-D3(BJ), rev-vdW-DF2, RPBE and ωB97M-V are such single points on r²SCAN+rVV10's structures, and not those methods' own minima or saddles. RPBE has no dispersion term, so can put a state that dispersion binds, as it does a large adsorbed molecule, far too high.", "search": "The radical was set down by rule at the 2 most open sites, and the path was sought in DFT from there, with no wider search. Each saddle has a negative curvature in DFT, and was followed down on both sides. Another path, or another reaction altogether, may exist.", "zero_point_terms": "They are harmonic, from the vibrations of 6 atoms at and around the reacting bonds, with all the others held. Each is for r²SCAN+rVV10's own states, and needn't suit a method whose value is between others.", "warnings": "The optimiser's points go through the program's interface for dynamics, which can warn of a trajectory's energy whenever the search jumps to an unrelated structure. A real change of electronic state at a given structure shows against its single point, and is then listed as a doubt."}, "known_errors": ["This sort of step hasn't been checked against measurements. Where 17 of our saddles' energies from the gas were set against experiments, mostly for small molecules on silicon and metals, r²SCAN+rVV10 was off by 0.38 eV on average (70% of their mean size), and too low in 16. On the same structures the error was 0.30 eV (55%) in rev-vdW-DF2, 0.28 eV (51%) in RPBE.", "On our structures, mostly of non-metals, VASP's single points repeated 133 of r²SCAN+rVV10's barriers to 0.008 eV on average (1% of their mean size), and 159 reaction energies to 0.012 eV (1%). A finer k-mesh moved such values by under 0.01 eV on average (under 1%), and by 0.17 eV at most.", "Energies are electronic ones, extrapolated to no smearing, with no zero-point, thermal or entropy terms and no spin–orbit coupling. They hold for this slab and coverage, and the slab's size wasn't varied for this case."], "doubts": ["Some of these results are doubtful; see the notes after them."], "reacting_bonds": {"site_and_mechanism": "from a CH₃ bonded to one N", "bonds_to_form": ["H131–H130"], "bonds_to_break": ["C124–H130"]}, "outcome": "One saddle was found on the path.", "values": [{"quantity": "barrier", "definition": "The energy of the saddle less that of the path's start. That minimum lies above the reactants apart in HSE06-D3(BJ) and ωB97M-V, so there the rise from the gas is larger.", "eV": {"r²SCAN+rVV10": 0.02, "HSE06-D3(BJ)": 0.05, "rev-vdW-DF2": -0.03, "RPBE": -0.03, "ωB97M-V": 0.1}, "agreement": "The slab's 4 methods with dispersion lie on both sides of zero, and span 0.13 eV.", "zero_point_term_to_add_eV": {"r²SCAN+rVV10": -0.07}}, {"quantity": "saddle's energy from the gas", "definition": "The energy of the saddle less that of the reactants apart. It's negative where the saddle lies below the gas's level.", "eV": {"r²SCAN+rVV10": -0.06, "HSE06-D3(BJ)": 0.1, "rev-vdW-DF2": -0.13, "RPBE": 0.02, "ωB97M-V": 0.25}, "agreement": "The slab's 4 methods with dispersion disagree on the sign, and span 0.38 eV.", "zero_point_term_to_add_eV": {"r²SCAN+rVV10": -0.06}}, {"quantity": "reverse barrier", "definition": "The energy of the saddle less that of the path's end.", "eV": {"r²SCAN+rVV10": 0.54, "HSE06-D3(BJ)": 0.56, "rev-vdW-DF2": 0.52, "RPBE": 0.64, "ωB97M-V": 0.75}, "agreement": "The slab's 4 methods with dispersion span 0.23 eV, or 43% of r²SCAN+rVV10's value.", "zero_point_term_to_add_eV": {"r²SCAN+rVV10": -0.01}}, {"quantity": "largest rise", "definition": "Each method's own largest rise from one state to a later one, between the reactants and the products, among the states that it calculated. In r²SCAN+rVV10 it's from the path's start to the saddle.", "eV": {"r²SCAN+rVV10": 0.02, "HSE06-D3(BJ)": 0.1, "rev-vdW-DF2": 0.0, "RPBE": 0.05, "ωB97M-V": 0.25}, "agreement": "The slab's 4 methods with dispersion span 0.25 eV.", "zero_point_term_to_add_eV": {"r²SCAN+rVV10": -0.07}}, {"quantity": "adsorption energy", "definition": "The energy of the path's start less that of the reactants apart. It's negative where the gas binds, before it reacts. That state is only where the aimed path led, and no other place was searched.", "eV": {"r²SCAN+rVV10": -0.07, "HSE06-D3(BJ)": 0.05, "rev-vdW-DF2": -0.1, "RPBE": 0.05, "ωB97M-V": 0.15}, "agreement": "The slab's 4 methods with dispersion disagree on the sign, and span 0.25 eV. RPBE, without dispersion, has the opposite sign to r²SCAN+rVV10.", "zero_point_term_to_add_eV": {"r²SCAN+rVV10": 0.01}}, {"quantity": "reaction energy", "definition": "The energy of the products apart less that of the reactants apart. It's negative where the step releases energy. The surface after was relaxed from this path's end, and may not be in its lowest form.", "eV": {"r²SCAN+rVV10": -0.68, "HSE06-D3(BJ)": -0.53, "rev-vdW-DF2": -0.79, "RPBE": -0.7, "ωB97M-V": -0.57}, "agreement": "The slab's 4 methods with dispersion agree on the sign, and span 0.26 eV, or 38% of r²SCAN+rVV10's value. RPBE, without dispersion, has the same sign as r²SCAN+rVV10.", "zero_point_term_to_add_eV": {"r²SCAN+rVV10": -0.08}}, {"quantity": "reaction energy to the lowest product found", "definition": "The same equation's energy, to the lowest product of a separate search over sites and conformers, which was built by rule and relaxed by DFT. No path to that product was calculated. This case's series take this value. Its route or site, before it relaxed: from a CH₃ bonded to one N. In it C122 is bonded to H125, H127 and N123.", "eV": {"r²SCAN+rVV10": -0.79, "HSE06-D3(BJ)": -0.64, "rev-vdW-DF2": -0.89, "RPBE": -0.84, "ωB97M-V": -0.66}, "agreement": "The slab's 4 methods with dispersion agree on the sign, and span 0.25 eV, or 32% of r²SCAN+rVV10's value. RPBE, without dispersion, has the same sign as r²SCAN+rVV10."}, {"quantity": "reaction energy before anything leaves", "definition": "The energy of the path's end less that of the reactants apart.", "eV": {"r²SCAN+rVV10": -0.59, "HSE06-D3(BJ)": -0.46, "rev-vdW-DF2": -0.65, "RPBE": -0.62, "ωB97M-V": -0.5}, "agreement": "The slab's 4 methods with dispersion agree on the sign, and span 0.19 eV, or 32% of r²SCAN+rVV10's value. RPBE, without dispersion, has the same sign as r²SCAN+rVV10.", "zero_point_term_to_add_eV": {"r²SCAN+rVV10": -0.05}}, {"quantity": "desorption energy of what leaves", "definition": "The energy of the products apart less that of the path's end. It includes the surface's relaxation afterwards, and no barrier to it was searched for.", "eV": {"r²SCAN+rVV10": -0.09, "HSE06-D3(BJ)": -0.07, "rev-vdW-DF2": -0.14, "RPBE": -0.08, "ωB97M-V": -0.07}, "agreement": "The slab's 4 methods with dispersion agree on the sign, and span 0.07 eV. RPBE, without dispersion, has the same sign as r²SCAN+rVV10.", "zero_point_term_to_add_eV": {"r²SCAN+rVV10": -0.03}}], "rate_constants": {"about": "log₁₀ of rates in s⁻¹ over one saddle at one site, by harmonic transition-state theory. Each takes its method's energies, and r²SCAN+rVV10's quantum vibrations of the atoms that the zero-point terms cover, with those under 50 cm⁻¹ raised to that. The spread is that of the methods with dispersion. It isn't the whole error, since tunnelling, other paths, anharmonic motion and the other atoms' entropy are left out. None is given where a barrier is too low for the theory, or from a molecule that the method binds by under 3kT. They haven't been checked against measurements, and aren't rates of growth or etching.", "tables": [{"of": "From the gas over the saddle. It's for a free site and an ideal gas at 1 Torr, and holds while adsorbed molecules mostly desorb again. None is given where they would mostly fill the site.", "rates": [{"celsius": 100, "log10_per_second": {"r²SCAN+rVV10": null, "HSE06-D3(BJ)": 5.0, "rev-vdW-DF2": null, "RPBE": null, "ωB97M-V": 3.0}}, {"celsius": 200, "log10_per_second": {"r²SCAN+rVV10": null, "HSE06-D3(BJ)": 5.1, "rev-vdW-DF2": null, "RPBE": null, "ωB97M-V": 3.5}}, {"celsius": 300, "log10_per_second": {"r²SCAN+rVV10": null, "HSE06-D3(BJ)": 5.1, "rev-vdW-DF2": null, "RPBE": null, "ωB97M-V": 3.8}}, {"celsius": 400, "log10_per_second": {"r²SCAN+rVV10": null, "HSE06-D3(BJ)": 5.2, "rev-vdW-DF2": null, "RPBE": null, "ωB97M-V": 4.0}}]}]}, "states": {"about": "All of these are r²SCAN+rVV10's, unless a key names another method. An atom's number is its place in the cell, and a bonded neighbour is any atom within about 1.3 times the sum of the covalent radii, which at a saddle can be a mere contact. Energies count from the surface before the step, with any arriving gas far away. An imaginary wavenumber is from DFT's curvature along a direction that the optimiser's model gave, so its size is a lower limit. Stiff vibrations are the harmonic ones above 1300 cm⁻¹, of the atoms around the reacting bonds alone. Atoms' moments are Hirshfeld's. A slab's gap and edges are those of the whole thin slab at its k-points, surface states and underside included, so they aren't the material's own. Where a molecule has no bound empty level, its LUMO is a state of its box. The dipole is the whole cell's, and is positive where its positive end is on top.", "in_order": [{"state": "the surface before the step", "is": "a minimum", "lengths_Å": {"C124–H130": 1.1}, "stiff_vibrations_per_cm": [1454, 1480, 1508, 2961, 3023, 3074], "bonded_neighbours_Å": {"C124": "H128 1.09, H129 1.10, H130 1.10, N123 1.47", "H130": "C124 1.10"}, "bader_charges_e": {"C124": 0.37, "H130": -0.02}, "gap_eV": {"r²SCAN+rVV10": 4.43, "HSE06-D3(BJ)": 5.3}, "band_edges_from_the_vacuum_eV": {"r²SCAN+rVV10": {"highest_filled": -5.55, "lowest_empty": -1.12}, "HSE06-D3(BJ)": {"highest_filled": -6.22, "lowest_empty": -0.91}}, "dipole_e_Å": 0.43}, {"state": "the arriving gas", "is": "an atom of H", "bonded_neighbours_Å": {"H131": "none"}, "bader_charges_e": {"H131": 0.0}, "moments_muB": {"molecule": 1.0, "H131": 1.0}}, {"state": "the path's start", "is": "a minimum", "energy_eV": -0.07, "lengths_Å": {"H131–H130": 1.47, "C124–H130": 1.13}, "stiff_vibrations_per_cm": [1431, 1453, 1472, 2431, 3009, 3075], "bonded_neighbours_Å": {"C124": "H128 1.09, H129 1.10, H130 1.13, N123 1.45", "H130": "C124 1.13", "H131": "none"}, "bader_charges_e": {"C124": 0.35, "H130": 0.02, "H131": -0.06}, "moments_muB": {"cell": 1.0, "H131": 0.72, "C124": 0.11}, "gap_eV": {"r²SCAN+rVV10": 2.48, "HSE06-D3(BJ)": 3.43}, "dipole_e_Å": 0.25}, {"state": "the saddle", "is": "a saddle", "energy_eV": -0.06, "lengths_Å": {"H131–H130": 1.11, "C124–H130": 1.23}, "angles_deg": {"C124–H130–H131": 174}, "imaginary_wavenumber_per_cm": 728, "stiff_vibrations_per_cm": [1328, 1371, 1378, 1473, 3016, 3094], "bonded_neighbours_Å": {"C124": "H128 1.09, H129 1.09, H130 1.23, N123 1.43", "H130": "C124 1.23", "H131": "none"}, "bader_charges_e": {"C124": 0.34, "H130": 0.07, "H131": -0.12}, "moments_muB": {"cell": 1.0, "H131": 0.51, "C124": 0.23}, "gap_eV": {"r²SCAN+rVV10": 2.15, "HSE06-D3(BJ)": 2.92}, "dipole_e_Å": 0.12}, {"state": "the path's end", "is": "a minimum", "energy_eV": -0.59, "lengths_Å": {"H131–H130": 0.74, "C124–H130": 2.81}, "stiff_vibrations_per_cm": [1486, 3120, 3231, 4351], "bonded_neighbours_Å": {"C124": "H128 1.08, H129 1.08, N123 1.39", "H130": "H131 0.74", "H131": "H130 0.74"}, "bader_charges_e": {"C124": 0.33, "H130": 0.01, "H131": -0.02}, "moments_muB": {"cell": 1.0, "C124": 0.56, "N123": 0.2}, "gap_eV": {"r²SCAN+rVV10": 2.17, "HSE06-D3(BJ)": 2.9}, "dipole_e_Å": 0.2}, {"state": "the surface after the step", "is": "a minimum", "stiff_vibrations_per_cm": [1319, 1488, 3084, 3191], "bonded_neighbours_Å": {"C124": "H128 1.08, H129 1.09, N123 1.37"}, "bader_charges_e": {"C124": 0.33}, "moments_muB": {"cell": 1.0, "C124": 0.46, "N123": 0.26}, "gap_eV": {"r²SCAN+rVV10": 1.87, "HSE06-D3(BJ)": 2.65}, "band_edges_from_the_vacuum_eV": {"r²SCAN+rVV10": {"highest_filled": -3.75, "lowest_empty": -1.88}, "HSE06-D3(BJ)": {"highest_filled": -4.26, "lowest_empty": -1.61}}, "dipole_e_Å": 0.32}, {"state": "the leaving gas", "is": "a molecule of H₂", "lengths_Å": {"H131–H130": 0.74}, "stiff_vibrations_per_cm": [4436], "bonded_neighbours_Å": {"H130": "H131 0.74", "H131": "H130 0.74"}, "bader_charges_e": {"H130": 0.0, "H131": 0.0}, "homo_lumo_gap_eV": {"r²SCAN+rVV10": 10.91, "HSE06-D3(BJ)": 11.49}}]}, "structures": {"about": "Positions in Å of the reacting groups and the atoms that hold them, with the vacuum along +z. The slab is periodic in its plane, so two bonded atoms may be printed a cell apart. The minima and saddles are r²SCAN+rVV10's.", "the path's start": "N123 3.24 9.60 15.58; C124 4.16 9.53 16.69; H128 5.03 10.18 16.54; H129 4.52 8.51 16.84; H130 3.68 9.85 17.66; H131 2.91 10.36 18.81", "the saddle": "N123 3.22 9.63 15.62; C124 4.15 9.56 16.69; H128 5.04 10.18 16.54; H129 4.44 8.53 16.94; H130 3.66 9.99 17.73; H131 3.15 10.44 18.61", "the path's end": "N123 3.17 9.78 15.77; C124 4.18 9.72 16.72; H128 4.96 10.46 16.70; H129 4.36 8.78 17.24; H130 2.64 10.30 19.00; H131 2.16 10.47 19.54"}, "notes_on_the_results": {"doubts": ["The products apart lie below the path's end, so the surface or the molecule has rearranged, and the desorption energy is no plain binding energy."]}, "run_times": ["search for the lowest product with the learned potential PET-MAD and D3(BJ), 2 runs (131 to 140 atoms): 664 to 688 s each on 16 vCPUs (AMD EPYC).", "first guesses at the step's saddles with the learned potential PET-MAD and D3(BJ) (140 atoms): 631 s on 16 vCPUs (AMD EPYC).", "relaxations with a learned potential, and not DFT (130 atoms): 47 s on one shared H100.", "checks of the proposed structures with the learned potential PET-MAD and D3(BJ) (140 atoms): 103 s on 8 vCPUs (Intel Xeon).", "r²SCAN+rVV10 relaxation in our DFT code, with the learned potential PET-MAD choosing the steps, 11 runs (112 to 130 atoms): 32 to 845 s each on 16 vCPUs (AMD EPYC, Intel Xeon).", "r²SCAN+rVV10 single point in our DFT code, with a search for lower electronic states, 14 runs (112 to 131 atoms): 43 to 401 s each on 16 vCPUs (AMD EPYC, Intel Xeon, Intel Xeon 6975P-C).", "r²SCAN+rVV10 relaxation of a molecule in our DFT code, with the learned potential PET-MAD choosing the steps (28 atoms): 26 s on 16 vCPUs (AMD EPYC).", "r²SCAN+rVV10 single point of a molecule in our DFT code, with a search for lower electronic states (28 atoms): 31 s on 16 vCPUs (AMD EPYC).", "r²SCAN+rVV10 relaxation of a molecule in our DFT code, with the learned potential PET-MAD choosing the steps, 2 runs (1 to 2 atoms): 27 to 38 s each on 8 vCPUs (AMD EPYC, Intel Xeon).", "r²SCAN+rVV10 single point of a molecule in our DFT code, with a search for lower electronic states, 2 runs (1 to 2 atoms): 27 to 60 s each on 8 vCPUs (AMD EPYC, Intel Xeon).", "r²SCAN+rVV10 search for saddles and their ends in our DFT code, with the learned potential PET-MAD choosing the steps (131 atoms): 855 s on 16 vCPUs (AMD EPYC).", "rev-vdW-DF2 single point in our DFT code, with a search for lower electronic states, 2 runs (129 to 130 atoms): 71 to 185 s each on 16 vCPUs (Intel Xeon).", "RPBE single point in our DFT code, with a search for lower electronic states, 2 runs (129 to 130 atoms): 34 to 62 s each on 16 vCPUs (AMD EPYC, Intel Xeon).", "HSE06-D3(BJ) single point in our DFT code, with a search for lower electronic states, 2 runs (129 to 130 atoms): 16 to 17 s each on one H100.", "ωB97M-V single point in our DFT code, with a search for lower electronic states, 2 runs (129 to 130 atoms): 29 to 30 s each on one H100.", "rev-vdW-DF2 single point of a molecule in our DFT code, with a search for lower electronic states, 2 runs (1 to 2 atoms): 16 to 17 s each on 8 vCPUs (AMD EPYC, Intel Xeon).", "RPBE single point of a molecule in our DFT code, with a search for lower electronic states, 2 runs (1 to 2 atoms): 6 to 10 s each on 8 vCPUs (AMD EPYC, AMD EPYC 9755).", "HSE06-D3(BJ) single point of a molecule in our DFT code, with a search for lower electronic states, 2 runs (1 to 2 atoms): 9 to 16 s each on 8 vCPUs (AMD EPYC, Intel Xeon).", "ωB97M-V single point of a molecule in our DFT code, with a search for lower electronic states, 2 runs (1 to 2 atoms): 31 to 45 s each on 8 vCPUs (AMD EPYC, Intel Xeon).", "rev-vdW-DF2 single points on 4 structures in our DFT code, with a search for lower electronic states (131 atoms): 913 s on 16 vCPUs (Intel Xeon).", "RPBE single points on 4 structures in our DFT code, with a search for lower electronic states (131 atoms): 276 s on 16 vCPUs (AMD EPYC).", "HSE06-D3(BJ) single points on 4 structures in our DFT code, with a search for lower electronic states (131 atoms): 58 s on one H100.", "ωB97M-V single points on 4 structures in our DFT code, with a search for lower electronic states (131 atoms): 142 s on one H100.", "r²SCAN+rVV10 force constants by finite differences in our DFT code, 5 runs (129 to 131 atoms): 281 to 1,637 s each on 16 vCPUs (AMD EPYC, Intel Xeon).", "r²SCAN+rVV10 force constants by finite differences in our DFT code, 2 runs (1 to 2 atoms): 34 to 35 s each on 8 vCPUs (AMD EPYC, Intel Xeon)."]}